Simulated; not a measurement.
{"formula": "CaIn2S4", "space_group": "Cccm", "property": "point defect", "of": {"defect": "In on Ca's site"}, "method": {"name": "r²SCAN supercell at one k-point, searched from several starting structures in PBEsol, corrected for its size, and set against HSE06's band edges", "program": "VASP 6.6.1, with our DFT code for the band edges and the permittivity, and pydefect 0.10.1 for the correction"}, "notes": ["Charges from +1 to −1 were calculated, in a supercell of 56 atoms whose images lie 12.1 Å apart. There, at one mean-value k-point, away from Γ, VASP relaxed twelve defect structures with PBEsol, and then, with r²SCAN, the best at each charge that the defect held. A relaxation stops, often at its first step in the second functional, once it is predicted to gain under 4 meV more in the first or 8 meV in the second, and that gain is counted. One that runs out of steps may have up to 50 meV left. The size correction (after Kumagai and Oba) uses a static permittivity of 10.2 to 14.9 by axis.", "The remaining notes are on the crystal's structure and ground state.", "The gap in r²SCAN is typically 20 to 30% too narrow, by our tests."], "caution": "Some of these results are doubtful; see the notes after them.", "values": {"host_band_gap_eV": 3.11, "stable_charges": [1, 0, -1], "transition_levels": [{"charges": "+1/0", "above_valence_band_eV": 1.49, "below_conduction_band_eV": 1.61}, {"charges": "0/-1", "above_valence_band_eV": 1.68, "below_conduction_band_eV": 1.43}], "formation_energy_with_fermi_level_at_valence_band_top_eV": {"+1": -0.34, "0": 1.15, "-1": 2.83}, "formation_energy_with_fermi_level_in_mid_gap_eV": 1.15, "growth_for_these_energies": {"favours_the_defect": "most", "chemical_potentials_from_elements_at_0_K_eV": {"In": -0.38, "Ca": -3.9}, "in_equilibrium_with": ["the phases into which the crystal would decompose, in its place", "solid CaS from the Materials Project", "solid InS from the Materials Project"]}, "opposite_growth": {"chemical_potentials_from_elements_at_0_K_eV": {"In": -1.92, "Ca": -4.92}, "in_equilibrium_with": ["the phases into which the crystal would decompose, in its place", "elemental S", "solid CaS from the Materials Project", "solid In₂S₃ from the Materials Project"], "adds_to_formation_energy_eV": 0.51}, "unpaired_electrons": {"+1": 0, "0": 1, "-1": 0}, "capture_of_a_carrier": {"charge_before": 1, "captures": "electron", "zero_phonon_line_eV": 1.61, "relaxation_energy_eV": 0.89, "mean_phonon_energy_meV": 25, "huang_rhys_factor": null, "classical_barrier_to_nonradiative_capture_eV": 0.15, "emission_peak_if_radiative_eV": 0.72, "emission_width_at_300_K_eV": 0.53}}, "structure": {"cell": {"a": 6.544, "b": 10.208, "c": 10.259}, "sites": [["Ca", "4a", 0, 0, 0.25], ["In", "8l", 0.0036, 0.2813, 0], ["S", "8k", 0.25, 0.25, 0.1818], ["S", "8l", 0.2117, 0.9292, 0]], "relaxed_in": "r²SCAN", "starting_structure": "a calculated one from the Open Quantum Materials Database"}, "ground_state": {"method": "r²SCAN", "program": "our DFT code", "energy_above_hull_meV_per_atom": 41, "magnetic_order": "none"}, "notes_on_the_results": {"notes": ["Aligned by the mean electrostatic potential, HSE06's valence-band top lies 0.39 eV below r²SCAN's, and its conduction-band bottom 0.09 eV above r²SCAN's, whose gap is 2.63 eV with the supercell's settings. Unless it is said below, a deep level stays put while those edges move, so its depth changes by that edge's shift.", "At a charge of +1, it has 4 S at 2.58 Å, where Ca had 8 S at 3.00 to 3.11 Å (of which 4 S are now 3.71 to 3.95 Å away), and lies 1.2 Å off the site. At a charge of 0, with one unpaired electron and 49% of the atoms' spin on one In, it has 8 S at 3.00 to 3.13 Å, where Ca had 8 S at 3.00 to 3.11 Å. At a charge of −1, it has 8 S at 3.13 to 3.24 Å and 4 In at 3.80 Å, where Ca had 8 S at 3.00 to 3.11 Å and 4 In at 3.85 Å.", "These energies put the crystal 41 meV per atom above its competing phases of other formulas, so it is taken as level with them, which narrows the chemical potentials' range or fixes them.", "At a charge of +1 the defect can capture an electron from the conduction-band bottom, which frees 1.61 eV. The atoms then move, by 13.5 amu^½ Å in mass-weighted distance, and give 0.89 eV to phonons, so the emission peaks at 0.72 eV. Of that relaxation, 0.17 eV is the correction for the cell's size, mostly for the ions' polarisation beyond it. The motion and its forces are only those within the cell. By the forces that set off that motion, the phonons' mean energy is 25 meV, and so the Huang–Rhys factor is 35. That makes the band 0.35 eV wide at half its height in the cold, and 0.53 eV at 300 K. The two states' parabolas cross 0.15 eV up, which is the classical barrier to capture without light. Any error in HSE06's gap passes into these energies. Stiff modes rule the phonons' mean energy, and far softer ones the atoms' motion, so that Huang–Rhys factor can't be trusted. In our tests in GaN, this method's emission peaks were 0.15 to 0.9 eV too low.", "With the Fermi level less than 0.34 eV above the valence-band top, or less than 0.27 eV below the conduction-band bottom, its energy is below zero, so it would form until it had pushed the Fermi level back.", "The charge 0 is stable by only 0.09 eV, which is within this method's error, so it may not be stable at all. Only the nearest neighbours are listed, so longer bonds may be left out. HSE06 often makes so wide a gap too narrow, by a few tenths of an eV or, in the widest, by over 2 eV, so levels may lie further from one edge or both than is given, and one just inside the true gap may be missed. The edges' error also passes into the formation energies of charged states, and of those with a shallow or localised carrier."], "on_the_method": {"known_error": "This sort of defect wasn't checked systematically, but donors' levels deeper than 0.1 eV were 0.4 eV from measured ones on average, and anion vacancies' 0.6 eV; formation energies were 0.5 eV off for Schottky and Frenkel pairs, nearly all in halides, and a like calculation of neutral oxygen vacancies was 0.8 eV off."}}, "run_times": {"this_property": ["Our DFT code, r²SCAN single point (14 atoms, 32 k-points): 16 s on 4 vCPUs (Intel Xeon).", "Our DFT code, HSE06 single point with band energies (14 atoms, 32 k-points, bands at 4 k-points): 4.3 min on 16 vCPUs (Intel Xeon).", "Our DFT code, r²SCAN single point with band energies (14 atoms, 75 k-points, bands at 4 k-points): 28 s on 4 vCPUs (Intel Xeon).", "Our DFT code, r²SCAN DFPT Γ-point phonons, permittivity and Born charges with their ground state (14 atoms, 48 k-points, further k-points of its own for the field's response): 32 s on 16 vCPUs (AMD EPYC).", "pydefect, finite-size charge corrections, 11 runs: 2 to 3 s each on 4 vCPUs, summing to 24 s.", "Its runs, timed or not, include those on the perfect crystal, and any on an element, but not those behind its hull of competing phases."]}}